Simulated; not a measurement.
{"formula": "In3Ga2F9", "space_group": "R-3c", "property": "Bader charges", "method": {"name": "r²SCAN, with Bader's analysis of the density", "program": "our DFT code", "known_error": "In our tests on over 100 crystals, our DFT code's and VASP's mean charges of an element differed by 0.01 e in the median, and by about 0.3 e at most, in perchlorates, where our DFT code's match a calculation with all the electrons."}, "notes": ["A Bader charge is not an oxidation state: in a salt it's usually smaller, and in an alloy it also counts how the atoms share the space.", "Our own script averages the atoms' charges, and gives any maximum of the density on a bond between two like atoms of a non-metal or metalloid to those atoms.", "The remaining notes are on the crystal's structure and ground state.", "The gap of a halide in r²SCAN is typically 25 to 35% too narrow, by our tests."], "values": {"mean_charges_e": {"In": 0.95, "Ga": 2.16, "F": -0.8}, "mean_basin_volumes_Å3": {"In": 28.3, "Ga": 6.7, "F": 14.7}}, "structure": {"cell": {"a": 10.556, "c": 14.336}, "sites": [["In", "18e", 0.3772, 0, 0.25], ["Ga", "12c", 0, 0, 0.1531], ["F", "18e", 0.8652, 0, 0.25], ["F", "36f", 0.0165, 0.1603, 0.0912]], "relaxed_in": "r²SCAN", "starting_structure": "a calculated one from the Alexandria database"}, "ground_state": {"method": "r²SCAN", "program": "our DFT code", "energy_above_hull_meV_per_atom": 67, "magnetic_order": "none"}, "run_times": {"this_property": ["Our DFT code, r²SCAN single point with Bader charges (28 atoms, 108 k-points): 12 s on 16 vCPUs (AMD EPYC)."]}}